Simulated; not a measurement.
{"formula": "Ti5Ge4", "space_group": "Pnma", "property": "surface energy and work function", "of": {"face": "(0 0 1)", "termination": "2 Ti, with 2 Ti at 0.08 Å and Ge at 0.18 Å beneath it as cut"}, "method": {"name": "r²SCAN on a slab", "program": "dft", "known_error": "In our r²SCAN tests, work functions were 0.2 eV too low on average and up to 0.7 (37 faces of 16 crystals), and five elements' mean surface energies within 21% of measurement; compounds' are untested."}, "notes": ["The surface stress is rough: in our test on one face of a metal, it went from 0.8 to 1.9 N/m with the mesh and the thickness.", "The cut breaks 28.2 Ti–Ge (2.52 to 2.92 Å) and 18.8 Ti–Ti (2.98 to 3.46 Å) bonds per nm², for the two new faces together.", "The slab is bare and stoichiometric. A learned potential (PET-OMat) chose its cut and starting positions, from which r²SCAN relaxed it. A reconstruction may have been missed, and no other thickness was tried."], "values": {"surface_energy_J_per_m2": 2.04, "work_function_eV": 3.4, "tensile_surface_stress_averaged_over_directions_N_per_m": 0.6, "outer_atoms_move_out_from_slab_middle_A": {"Ti": -0.41}}, "structure": {"cell": {"a": 6.651, "b": 12.793, "c": 6.757}, "sites": [["Ti", "4c", 0.1746, 0.25, 0.0033], ["Ti", "8d", 0.0142, 0.094, 0.6783], ["Ti", "8d", 0.1484, 0.6256, 0.8338], ["Ge", "4c", 0.0476, 0.25, 0.3887], ["Ge", "4c", 0.3182, 0.25, 0.6511], ["Ge", "8d", 0.1936, 0.0396, 0.037]], "relaxed_in": "r²SCAN", "starting_structure": "a calculated one from the Materials Project", "slab": {"atoms": 72, "thickness_A": 13.5, "surface_cell": {"a": 6.65, "b": 12.79, "gamma": 90.0}}}, "ground_state": {"method": "r²SCAN", "program": "dft", "energy_above_hull_meV_per_atom": 0, "magnetic_order": "none"}, "notes_on_the_results": {"notes": ["Another cut of this face gives 1.95 J/m²."]}, "run_times": {"this_property": ["The learned potential PET-OMat, first guess at the structure, which DFT may not use (36 atoms): 14 s on 4 vCPUs (AMD EPYC).", "The learned potential PET-OMat, screening and relaxations of candidate slabs, 4 runs (at most 112 atoms): from 44 s (1 face) to 5.4 min (12 faces) on 16 vCPUs, summing to 8.6 min.", "r²SCAN relaxation in a fixed cell, 5 runs (cell with vacuum): from 52 s (36 atoms, 36 k-points, 6 steps) to 3.7 min (72 atoms, 18 k-points, 7 steps) on 16 vCPUs (AMD EPYC), summing to 11 min.", "r²SCAN single point, 8 runs: from 39 s (36 atoms, 72 k-points, cell with vacuum) to 3.5 min (72 atoms, 45 k-points, cell with vacuum) on 16 vCPUs (AMD EPYC), summing to 14 min.", "Together these used 8.8 vCPU-hours.", "These runs were for 5 cuts of its faces together."]}}